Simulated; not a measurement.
{"formula": "V2CoRh3", "space_group": "Cmmm", "property": "magnetic ordering temperature, exchange couplings and magnons", "method": {"name": "r²SCAN linear response, with a classical Monte Carlo", "program": "The DFT code and UppASD 6.0.2"}, "notes": ["The spins are turned slightly, with all the electrons free to relax, and the energy is mapped on E = −Σ J e·e over pairs of unit vectors, so a positive J favours parallel spins.", "The Curie–Weiss temperature is much rougher than an ordering temperature, and can have the wrong sign where couplings compete.", "A coupling's neighbours are the number of such pairs that an atom of its first site has, on average.", "An element's sites are numbered as they come in the structure.", "The remaining notes are on the crystal's structure and ground state.", "r²SCAN puts the magnetic metals Cr, Fe and Co too low in energy beside many of their compounds, so one that has been made can seem unstable, most of all where that element is among its competing phases.", "r²SCAN can give a metal moments that are too large, or that the real one lacks, and can choose the wrong order."], "caution": "Some of these results are doubtful; see the notes after them.", "structure": {"cell": {"a": 3.788, "b": 11.535, "c": 3.595}, "sites": [["V", "4i", 0, 0.3406, 0], ["Co", "2a", 0, 0, 0], ["Rh", "2c", 0.5, 0, 0.5], ["Rh", "4j", 0, 0.1665, 0.5]], "relaxed_in": "r²SCAN", "starting_structure": "a calculated one from the Alexandria database"}, "values": {"curie_temperature_K": 504, "mean_field_temperature_K": 679, "curie_weiss_temperature_K": -617, "model_keeps_the_order": true, "magnon_bandwidth_meV": 456, "mean_spins_with_what_they_induce_μB": {"V": 0.93, "Co": 1.63}, "chief_couplings": [{"pair": "V–Co", "distance_Å": 2.64, "neighbours": 2, "spins": "opposed", "J_meV": -31.5}, {"pair": "V–Co", "distance_Å": 3.93, "neighbours": 1, "spins": "opposed", "J_meV": -8.4}, {"pair": "V–Co", "distance_Å": 4.46, "neighbours": 4, "spins": "opposed", "J_meV": -9.4}, {"pair": "V–V", "distance_Å": 2.82, "neighbours": 2, "spins": "parallel", "J_meV": 16.2}, {"pair": "V–V", "distance_Å": 3.59, "neighbours": 2, "spins": "parallel", "J_meV": -6.0}, {"pair": "V–V", "distance_Å": 3.68, "neighbours": 1, "spins": "parallel", "J_meV": -1.6}, {"pair": "V–V", "distance_Å": 3.79, "neighbours": 2, "spins": "parallel", "J_meV": -0.15}, {"pair": "V–V", "distance_Å": 5.22, "neighbours": 4, "spins": "parallel", "J_meV": 5.6}, {"pair": "Co–Co", "distance_Å": 3.59, "neighbours": 2, "spins": "parallel", "J_meV": 13.9}, {"pair": "Co–Co", "distance_Å": 5.22, "neighbours": 4, "spins": "parallel", "J_meV": -5.0}]}, "ground_state": {"method": "r²SCAN", "program": "dft", "energy_above_hull_meV_per_atom": 17, "magnetic_order": "ferrimagnetic"}, "notes_on_the_results": {"notes": ["In this calculation it is a metal. The moment on Rh1 (0.19 μB) counts as induced, and not as a spin. Induced moments are by Hirshfeld's partitioning.", "All of one atom's couplings add up to: V +144, Co +225 meV. In such a sum each counts as positive where it favours this order. The model fades them out between 12 and 24 Å, and each sum is of the faded ones, though the chief couplings are given whole. In the model, parallel spins lie 157 meV per spin above this order, with the structure held.", "In the model this order is stable against every small turn, so no spiral, canting or other order lies lower.", "Pairs with the small moments of V carry 90% of the couplings. Such moments change their size as they turn, which the model leaves out, so the temperatures are rough. In a ferrimagnet the Curie–Weiss temperature describes only the susceptibility far above the transition, and says little about the transition itself.", "The magnons are from linear spin-wave theory without anisotropy, and the long waves' energy doesn't go as the square of their wavevector, so no stiffness is given for them. The higher magnons would be broadened by the electrons' spin flips.", "The response is on a k-mesh of 1,500 points, with a smearing of 0.1 eV.", "A metal's distant couplings converge slowly. In our test on 142 metals of up to 16 atoms, by the force theorem, a k-mesh 1.5 times as fine, with the couplings faded out by 36 Å, changed the mean-field temperature by a median 1%. It changed those stiffnesses and magnon speeds that we would give as values by a median 3%, and one in ten by over 14%, and it reversed the order's stability against small turns in 9 of the metals."]}, "run_times": {"this_property": ["r²SCAN single point (6 atoms, 200 k-points, spin-polarised, light settings): 10 s on 4 vCPUs (AMD EPYC).", "r²SCAN single point with exchange couplings (6 atoms, 1,500 k-points, spin-polarised): 15 min on 8 vCPUs (Intel Xeon).", "UppASD, classical Heisenberg Monte Carlo temperature scan with the model's ground state and spin waves (3 spins and 3,274 couplings per cell, supercells of some thousands of spins): 9.1 min on 4 vCPUs (AMD EPYC).", "Together these used 2.6 vCPU-hours."]}}